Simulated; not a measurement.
{"kind": "the pinning of a ferroelectric domain wall by a point defect", "material": "HfO₂", "phase": "the polar orthorhombic phase (Pca2₁), with its long axis a, its polar and spacer layers of oxygen stacked along b, and its polar axis c. Its non-polar parent is taken as the cubic fluorite", "condition": "on its own relaxed lattice", "wall": "180° wall on (100), with the tetragonal pattern reversed and the polar layers in register", "domains": "B is A under the operation (a,b,−c) about a cation's site of the cubic fluorite. The tetragonal pattern is the oxygen columns' alternating shift along a.", "route": "As the wall moves, the threefold oxygens pass through the cations' plane, into the next tetrahedron along c.", "defect": "Y in place of Hf paired with a vacancy of O, with a charge of +1", "site": "at (0, 0, 0) and (0.25, −0.25, 0.25) of the non-polar parent's cell. The oxygen's site has 3 cation neighbours in A and 3 in B", "method": "Plane-wave PAW DFT at 0 K, with no applied field and no zero-point energy, in our DFT code, whose builds are named with the runs below. The main method is r²SCAN+rVV10, on whose forces the structures were relaxed. The periodic cell has 192 sites and two walls, and is 42 Å long. Its vectors are held at the clean cell's, midway through a step. The defect repeats every 7.1 Å along the wall, one to 51 Å², and every energy is for that area. A uniform background balances its charge, with no correction. Its images make a charged sheet, whose field can attract a wall that is more polarisable than a domain. One wall was put at 6 places, 2.6 Å apart. At each, the defect began on its own site, wherever the switching had carried that, and its diffusion wasn't searched. Deep in a domain the defect lies 11.1 Å or more from either wall. Each time DFT relaxed it, the learned potential PET-MAD then relaxed 11 shaken copies, and DFT tried the lowest other forms that it found, and those from the wall's other places, if any. PET-MAD also relaxed up to 28 starts each time with one nearby oxygen moved by about 1 Å. DFT tried up to three low forms from those, and any like forms from the other places, short of a hop, which lowered 2 of the 8 structures, by up to 0.04 eV. Switching carries one part of the defect along, and a wall that leaves it behind wasn't calculated. A wall's stated distance leaves out any slide or lean of under a fifth of a step. At its lowest place, the host's moves and any empty site count from a clean cell whose wall lies only about there, which can shift them by 0.1 Å or more. A climbing elastic band joins each place to the next. It began on the clean wall's path, and on another too where PET-MAD found a lower one from other orders of the moving rows. The values in r²SCAN, PBEsol, LDA and HSE06 are single points on the main method's structures, stretched to each one's own lattice, which tend to agree better than separate relaxations would. Our DFT code's energies are on a shifted 2×2×1 k-mesh, at a cutoff of 540 eV (510 in HSE06). Its search for lower electronic states was on for each of those points, which were closed shells, without spin.", "numerical_checks": "For 55 cases in AlN, GaN and ZnO, a cell of 1.5 or 2 times the area, with longer columns, changed 54 bindings by 0.012 eV on average (7% of their mean size, and 0.15 eV at most, though some under 0.04 eV rose by half or more), and one by 0.22 eV, or 46% (GaN's N vacancy with a charge of +3, which took another form in the wider cell). But the barrier through the defect, less the clean wall's, fell in 46 of the 47 that have one, on average by about 100% of its mean size, and in nine enough to change its sign. For three defects in PbTiO₃, at 2.25 times the area, those two changes were 27% and 87%. For six at HfO₂'s Pbca wall, at twice the area, they were 7% and 104%, and for a charged vacancy the second changed sign. At another of HfO₂'s (010) walls three bindings fell by 8 to 38%, most for a charged vacancy that had held the wall partway through a step. So barriers, and such bindings, hold only for the cell that is named. Other walls of fluorites, and the niobates, hadn't been compared so. In 16 cases VASP's bindings on the same structures differed by 4% on average. Three times as many shaken copies changed none of 15 defects in AlN, HfO₂ and PbTiO₃ by over 1 meV, but shakes can miss a lower form altogether. Only fluorites can have had such starts, and the method says if they did. ", "series": ["The 180° wall on (100), with the tetragonal pattern reversed and the polar layers in register, moving so that the threefold oxygens pass through the cations' plane, into the next tetrahedron along c, in HfO₂, on its own relaxed lattice, with a defect at (0, 0, 0) and (0.25, −0.25, 0.25) of the non-polar parent's cell, in a supercell of 192 sites, changing the defect", "The 180° wall on (100), with the tetragonal pattern reversed and the polar layers in register, moving so that the threefold oxygens pass through the cations' plane, into the next tetrahedron along c, with Y in place of a cation paired with a vacancy of O, with a charge of +1, at (0, 0, 0) and (0.25, −0.25, 0.25) of the non-polar parent's cell, in a supercell of 192 sites, changing the crystal"], "lab_check": "No measured wall energy, barrier or binding energy was found for HfO₂ or ZrO₂, so these values are unchecked. Of the first twelve 180° walls calculated in Hf₀.₅Zr₀.₅O₂, the main method's lowest is the one that is locally Pbca, which is the one that has been imaged (PMC8814215). That is a weak test, since earlier calculations agree. A preprint's line scans find more La at two of HfO₂'s walls than in the domains (arXiv:2603.15041), and our mark, set beforehand, was that La paired with a vacancy binds by over 0.05 eV at more than half of the walls. It does so at four of the six that were calculated, one of them by only 0.07 eV, and the other two give no binding, since the vacancy hops. That too is weak, as it tests only a sign, and our rule for telling a hop was settled after those runs.", "doubts": ["Some of these results are doubtful; see the notes after them."], "frame": "The wall lies in the xy plane, with the domain A above it and B below, and a step moves it upwards, so that B grows. From the non-polar parent, A's cations are shifted against its anions towards +x, and B's towards −x, and at a 90° wall both towards +z as well. A row is a line of atoms along x.", "meanings": "The binding energy is how far the lowest of the wall's places lies below the defect deep in the domain that it prefers. It's about zero or negative for a defect that repels the wall. It's counted from the named site, and another may be far lower even in a domain.", "binding_energy_eV": {"r²SCAN+rVV10": 1.364, "r²SCAN": 1.412, "PBEsol": 1.278, "LDA": 1.265, "HSE06": 1.472}, "energy_deep_in_B_less_that_deep_in_A_eV": {"r²SCAN+rVV10": 0.014, "r²SCAN": 0.015, "PBEsol": 0.015, "LDA": 0.015, "HSE06": 0.018}, "clean_wall's_barrier_eV": {"r²SCAN+rVV10": 0.097, "r²SCAN": 0.09, "PBEsol": 0.103, "LDA": 0.124, "HSE06": 0.097}, "agreement": "The methods agree on the sign of the defect's binding energy to the wall, and span 14% of the largest value.", "as_the_wall_passes": {"states": ["defect deep in A", "wall 7.2 Å below the pair's middle", "top of band 1", "wall 4.6 Å below the pair's middle", "top of band 2", "wall 2.0 Å below the pair's middle", "top of band 3", "wall 1.6 Å above the pair's middle, in a changed form", "top of band 4", "wall 4.1 Å above the pair's middle, after a hop", "defect deep in B"], "energies_eV": {"r²SCAN+rVV10": [0.0, 0.013, 0.118, 0.009, 0.117, -0.064, -0.052, -1.364, -0.095, -1.025, 0.014], "r²SCAN": [0.0, 0.013, 0.107, 0.007, 0.107, -0.064, -0.056, -1.412, -0.141, -1.086, 0.015], "PBEsol": [0.0, 0.012, 0.117, 0.009, 0.123, -0.051, -0.028, -1.278, -0.11, -0.956, 0.015], "LDA": [0.0, 0.013, 0.139, 0.011, 0.148, -0.051, -0.017, -1.265, -0.07, -0.909, 0.015], "HSE06": [0.0, 0.014, 0.112, 0.009, 0.12, -0.055, -0.037, -1.472, -0.158, -1.118, 0.018]}}, "in_r²SCAN+rVV10": {"clean_wall_energy_mJ_per_m2": 268, "single_domain": {"lattice_Å": {"a": 5.231, "b": 5.018, "c": 5.043}, "change_of_polarisation_as_the_wall_passes_by_Berry_phases_µC_per_cm2": 136.1}, "deep_in_A": {"Y in place of Hf": {"distances_to_the_nearest_counter_ions_Å": [2.1, 2.11, 2.26, 2.27, 2.28, 2.32, 2.97, 3.38], "Bader_charge": 2.22}, "a vacancy of O": {"distances_of_the_nearest_counter_ions_from_the_empty_site_Å": [2.25, 2.3, 2.33, 3.27]}, "from_the_first_part_to_the_second_Å": [0.8, 0.97, 1.95], "furthest_move_of_a_host_atom": "O, by 0.27 Å"}, "deep_in_B": {"Y in place of Hf": {"distances_to_the_nearest_counter_ions_Å": [2.1, 2.11, 2.26, 2.27, 2.28, 2.32, 2.97, 3.38], "Bader_charge": 2.22}, "a vacancy of O": {"distances_of_the_nearest_counter_ions_from_the_empty_site_Å": [2.24, 2.3, 2.33, 3.27]}, "from_the_first_part_to_the_second_Å": [-0.8, 0.98, 1.96], "furthest_move_of_a_host_atom": "O, by 0.26 Å"}, "at_the_lowest_of_the_wall's_places": {"Y in place of Hf": {"distances_to_the_nearest_counter_ions_Å": [2.14, 2.17, 2.2, 2.25, 2.29, 2.44, 2.8, 2.97], "Bader_charge": 2.23}, "a vacancy of O": {"distances_of_the_nearest_counter_ions_from_the_empty_site_Å": [1.97, 2.13, 2.49, 3.01]}, "from_the_first_part_to_the_second_Å": [0.22, 0.79, 1.96], "furthest_move_of_a_host_atom": "O, by 1.75 Å"}}, "from_the_last_filled_level_to_the_first_empty_one_on_the_k-mesh_deep_in_A_deep_in_B_and_at_the_lowest_place_eV": {"about": "The charged sheet bends the bands across this cell, which can narrow these by 1 eV or more, and in a squat cell its images can widen them. So they're neither the crystal's gap nor a lone defect's level.", "r²SCAN+rVV10": [2.64, 2.81, 3.97], "HSE06": [3.68, 3.82, 4.99], "with_the_walls_and_no_defect": {"r²SCAN+rVV10": 4.75, "HSE06": 5.88}}, "structure_in_r²SCAN+rVV10": {"about": "The atoms within 3.9 Å of the first-named part of the defect at the lowest of the wall's places, in Å from it.", "atoms": ["Y 0.000 0.000 0.000", "O -0.555 1.956 -0.653", "O 1.329 -1.026 -1.373", "O 0.969 1.022 1.685", "O -1.281 -1.291 1.327", "O -1.278 -1.093 -1.548", "O 1.336 -1.602 1.268", "O -2.663 0.766 0.426", "O 1.828 1.573 -1.728", "Hf -2.450 -2.200 -0.296", "O -0.688 -3.300 -0.531", "Hf 0.079 -2.352 -2.565", "O -0.630 0.957 -3.301", "Hf 2.602 -2.329 -0.260", "Hf 2.463 -0.142 2.496", "Hf -2.647 -0.039 2.371", "Hf -0.038 -2.389 2.687", "Hf -2.441 2.689 -0.260", "Hf 0.022 2.707 -2.502", "Hf 0.041 2.626 2.667", "Hf 2.544 -0.026 -2.855", "Hf -2.487 -0.002 -2.926", "Hf 2.593 2.817 -0.296", "O -1.785 1.661 3.007", "O 1.258 3.490 1.163"]}, "notes_on_the_results": {"doubts": ["In 1 of the 11 states, which are marked below, an atom has entered the vacancy's cage of counter-ions or gone over halfway to its site, or lies over 1.8 Å off the clean wall's path. Their energies include that hop, so no binding, barrier or difference between the domains is given that would rest on them.", "In 1 of the 7 relaxed structures, which are marked below, a host atom lies over 1 Å from its place in the clean cell, so the defect has changed its form there. Any value that rests on them includes that change, which in so narrow a cell can take in a whole layer of oxygen. Such a layer can be half reversed, so the wall's stated distances are then only nominal, a lower form at one place may have been refused as another's, and one step's barrier isn't like for like with other defects'.", "At 1 of its places the flat wall was no minimum, and all or part of it moved with no barrier.", "At its lowest place the wall is partway through a step. Holding it there costs more for a larger area, so the binding depends on the defects' spacing.", "Band 3 has a well on its way. Between its images the highest climbs, upwards and downwards, are 0.05 and 1.31 eV in r²SCAN+rVV10, while the other values count only its top and its ends."]}, "run_times": ["r²SCAN+rVV10 relaxation of the unit cell in our DFT code, with starts or steps proposed by the learned potential PET-MAD, and its Berry phases (12 atoms): 73 s on 8 vCPUs (AMD EPYC).", "r²SCAN+rVV10 relaxations and elastic bands of a clean wall in our DFT code, with starts or steps proposed by the learned potential PET-MAD (96 atoms): 1,931 s on 8 vCPUs (AMD EPYC).", "r²SCAN+rVV10 single points in our DFT code, with a search for lower electronic states (96 atoms): 954 s on 8 vCPUs (AMD EPYC).", "r²SCAN+rVV10 relaxations and elastic bands of the clean wall in the defect's cell, in our DFT code, with starts or steps proposed by the learned potential PET-MAD (192 atoms): 2,864 s on 32 vCPUs (AMD EPYC).", "r²SCAN+rVV10 relaxations of the defect with the wall at one place, in our DFT code, with starts or steps proposed by the learned potential PET-MAD, 8 runs (191 atoms): 392 to 679 s each on 16 vCPUs (AMD EPYC).", "r²SCAN+rVV10 relaxations in our DFT code, where the defect's forms at the wall's places differed, from each other's, 2 runs (191 atoms): 1,402 to 2,071 s each on 16 vCPUs (AMD EPYC, Intel Xeon).", "a search by the learned potential PET-MAD for forms of the defect with one anion moved far, and r²SCAN+rVV10 relaxations in our DFT code of any low ones, 8 runs (191 atoms): 214 to 1,148 s each on 16 vCPUs (AMD EPYC, Intel Xeon).", "r²SCAN+rVV10 elastic bands of one step of the wall, in our DFT code, with starts or steps proposed by the learned potential PET-MAD, 4 runs (191 atoms): 2,088 to 4,475 s each on 16 vCPUs (AMD EPYC, Intel Xeon).", "r²SCAN+rVV10 single points in our DFT code, with a search for lower electronic states, 2 runs (191 to 192 atoms): 1,357 to 3,764 s each on 16 vCPUs (AMD EPYC).", "r²SCAN relaxation of the unit cell in our DFT code, with starts or steps proposed by the learned potential PET-MAD, and its Berry phases (12 atoms): 61 s on 8 vCPUs (AMD EPYC).", "r²SCAN single points in our DFT code, with a search for lower electronic states, 2 runs (191 to 192 atoms): 1,471 to 2,140 s each on 16 vCPUs (AMD EPYC).", "PBEsol relaxation of the unit cell in our DFT code, with starts or steps proposed by the learned potential PET-MAD, and its Berry phases (12 atoms): 63 s on 8 vCPUs (AMD EPYC).", "PBEsol single points in our DFT code, with a search for lower electronic states, 2 runs (191 to 192 atoms): 311 to 1,598 s each on 16 vCPUs (AMD EPYC, Intel Xeon).", "LDA relaxation of the unit cell in our DFT code, with starts or steps proposed by the learned potential PET-MAD, and its Berry phases (12 atoms): 55 s on 8 vCPUs (AMD EPYC).", "LDA single points in our DFT code, with a search for lower electronic states, 2 runs (191 to 192 atoms): 309 to 1,503 s each on 16 vCPUs (AMD EPYC, AMD EPYC 9755).", "HSE06 relaxation of the unit cell in our DFT code, with starts or steps proposed by the learned potential PET-MAD (12 atoms): 63 s on 8 vCPUs (AMD EPYC).", "HSE06 single points in our DFT code, with a search for lower electronic states (192 atoms): 183 s on one H200.", "HSE06 single points in our DFT code, with a search for lower electronic states (191 atoms): 292 s on one H100."]}